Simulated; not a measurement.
{"formula": "AuF2", "space_group": "Cmce", "property": "one free layer's structure and bands, and the energy to peel it off the crystal", "method": {"name": "r²SCAN+rVV10, with HSE06 for the gap that is marked so", "program": "dft", "known_error": "Layers with moments or a Hubbard U are all but untested against measurement, and in our tests of r²SCAN+rVV10 on others its exfoliation energies lay within the wide scatter of measurements for three crystals and 35% under the one measurement for a fourth, the gaps of 11 monolayers were on average a fifth narrower than tunnelling spectra give on a substrate (which itself narrows them), and the ionisation energies of three dichalcogenides were within 0.15 eV of the usual values on a substrate, so that with the narrow gaps their affinities came out 0.4 to 0.6 eV too large, while wide-gap BN's ionisation energy was 1.5 eV too small. Those tests were all without HSE06."}, "notes": ["Energies are for each Å² that the layer has in the crystal.", "X lies along the layer's a, and Y along its b.", "The layer's other figures leave out spin–orbit coupling.", "The free layer keeps the order of spins that it has within the crystal, and no other was tried.", "The shortest contact between the crystal's layers is F–F.", "The layer was relaxed with about 14 Å of vacuum between its images, keeping its symmetry, and wasn't tested for distortions or unstable vibrations.", "The space group and the ground state are the bulk crystal's, as are the sizes of the errors in the later notes, though their warnings about the method hold for the layer too.", "The remaining notes are on the crystal's structure and ground state.", "Without a U, the gap in r²SCAN+rVV10 of a compound with moments on an open d shell can be several times too narrow.", "With spin–orbit coupling a gap in r²SCAN+rVV10 is usually too narrow, so it needn't be nearer the real one than the gap without.", "r²SCAN+rVV10 can choose the wrong magnetic order, or give one to a crystal that really has none."], "caution": "Some of these results are doubtful; see the notes after them.", "structure": {"free_layer": {"layer_group_in_its_standard_setting": "pman", "cell": {"a": 4.329, "b": 6.153, "gamma": 90.0}, "columns": ["element", "x", "y", "height_Å", "moment_within_its_sphere_μB"], "atoms": [["Au", 0.0, 0.0, 0.0, 0.45], ["Au", 0.5, 0.5, 0.0, -0.45], ["F", 0.25, 0.25, -0.9, 0.0], ["F", 0.25, 0.75, -0.9, 0.0], ["F", 0.75, 0.25, 0.9, 0.0], ["F", 0.75, 0.75, 0.9, 0.0]], "relaxed_in": "r²SCAN+rVV10"}, "bulk_crystal": {"cell": {"a": 5.908, "b": 5.921, "c": 5.088}, "sites": [["Au", "4a", 0, 0, 0], ["F", "8e", 0.25, 0.1309, 0.25]], "relaxed_in": "r²SCAN+rVV10", "starting_structure": "a guess, made by putting other elements into another crystal's structure, and relaxing or resizing it with learned potentials"}}, "values": {"exfoliation_energy_meV_per_Å2": null, "layer_band_gap_eV": null, "layer_spacing_in_the_crystal_Å": 2.96, "shortest_contact_between_layers_Å": 2.91}, "ground_state": {"method": "r²SCAN+rVV10", "program": "dft", "energy_above_hull_meV_per_atom": 71, "magnetic_order": "antiferromagnetic"}, "notes_on_the_results": {"notes": ["The state of the free layer is in doubt, since its cell was still changing at our limit on its steps. So the relaxed layer's figures are unreliable, and none is given as a value. Its structure is given as its runs left it.", "Where the edges lie is less sure than the gap, since other valleys may come close.", "In HSE06, by the DFT code, at the same positions and without spin–orbit coupling, the layer's gap is 2.41 eV. The crystal's gap in HSE06 is 2.22 eV.", "In the DFT code's r²SCAN+rVV10, the layer's gap is 0.58 eV with spin–orbit coupling and 0.90 eV without. The run with the coupling was started with the spins along the layer's normal.", "The remaining notes are on the crystal's structure and ground state.", "The crystal's relaxation moved far from the starting structure."]}, "run_times": {"this_property": ["r²SCAN+rVV10 single point, 6 runs (6 atoms, 468 k-points, spin-polarised): 10 to 16 s each on 16 vCPUs (AMD EPYC), summing to 72 s.", "r²SCAN+rVV10 single point, 2 runs (6 atoms, spin-polarised, cell with vacuum): 15 s (35 k-points) and 25 s (36 k-points) on 4 vCPUs (AMD EPYC).", "r²SCAN+rVV10 relaxation in a fixed cell, 11 runs (6 atoms, 36 k-points, spin-polarised, cell with vacuum, 4 steps): 9 to 13 s each on 16 vCPUs (AMD EPYC), summing to 2.1 min.", "r²SCAN+rVV10 single point with band energies, 6 runs (6 atoms, 35 k-points, spin-polarised, cell with vacuum): from 8 s (bands at 17 k-points) to 19 s (bands at 126 k-points) on 16 vCPUs (AMD EPYC), summing to 79 s.", "r²SCAN+rVV10 single point with band energies (6 atoms, 30 k-points, bands at 14 k-points, spin-polarised): 20 s on 4 vCPUs (AMD EPYC).", "HSE06 single point with band energies, 2 runs (6 atoms, spin-polarised): 16 s (72 k-points, bands at 3 k-points) and 23 s (18 k-points, bands at 6 k-points) on 16 vCPUs (AMD EPYC).", "r²SCAN+rVV10+SOC single point with band energies, 2 runs (6 atoms, 30 k-points): 13 s (bands at 14 k-points) and 14 s (with a search for the band edges over many further k-points) on 16 vCPUs (AMD EPYC).", "Together these used 96 vCPU-minutes."]}}